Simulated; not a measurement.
{"title": "HCl breaking the Si–Ge back bond of (*Ge)₂(*GeH)Si(OH), on Si₀.₅Ge₀.₅(100), with OH on each dimer's Si and H on its Ge, on alternate sides of the row, at site 4", "sort": "cleavage of a back bond", "process": "chemical etching, by neutral molecules or atoms in a vacuum, with no ions, light or solvent", "equation": "(*Ge)₂(*GeH)Si(OH) + HCl(g) → (*Ge)(*GeH)SiCl(OH) + *GeH", "notation": "A star marks an atom that is bound to the rest of the solid, a dot a dangling bond, and (g) one molecule or atom in the gas.", "surface": "Si₀.₅Ge₀.₅(100), with OH on each dimer's Si and H on its Ge, on alternate sides of the row.", "molecules": ["HCl, hydrogen chloride"], "series": [{"series": "A molecule breaks one of a surface atom's bonds (the proton's relay: none; the surface: Si₀.₅Ge₀.₅(100), with OH on each dimer's Si and H on its Ge, on alternate sides of the row; the site: 4; the bond: to *Ge (a back bond); the atom's end groups: (OH); the atom's bonds to the solid: 3)", "what_changes": "the etchant", "here": "HCl"}, {"series": "A molecule breaks one of a surface atom's bonds (the etchant: HCl; the proton's relay: none; the surface: Si₀.₅Ge₀.₅(100), with OH on each dimer's Si and H on its Ge, on alternate sides of the row; the site: 4; the atom's end groups: (OH); the atom's bonds to the solid: 3; the kind of bond: one to the solid)", "what_changes": "the bond", "here": "to *Ge (a back bond)"}, {"series": "A molecule breaks one of a surface atom's bonds (the etchant: HCl; the proton's relay: none; the atom's end groups: (OH); the atom's bonds to the solid: 3; the kind of bond: one to the solid)", "what_changes": "the surface and its site, and where an atom has unlike bonds the one that breaks", "here": "Si₀.₅Ge₀.₅(100), with OH on each dimer's Si and H on its Ge, on alternate sides of the row; site 4; (*Ge)₂(*GeH)Si(OH); bond to *Ge (a back bond)"}], "method": {"slab": "The slab was cut from the bulk crystal, with 7 atomic layers and an H-capped back. The lowest 2 layers and their H are held. The best arrangements from annealing with the learned potential PET-MAD-S were at most 0.01 eV lower in DFT. For this record DFT relaxed all but the 32 held atoms of the slab's 84 (Ge₂₈Si₂₈H₂₄O₄), in a periodic cell of 11.07 by 11.07 Å at 90° (1.22 nm²) that is 25 Å high. The cell's sides and the held atoms' places were set beforehand, with our DFT code, another plane-wave PAW code.", "dft": "Plane-wave PAW DFT in VASP 6.6.1, with a cutoff of 500 eV, a 2×2 mesh of k-points shifted from Γ by 0.5 and 0.5 of a step, Gaussian smearing of 0.01 eV and a dipole correction. Each gas is one molecule in a box, at the same cutoff. The PAW datasets are VASP's Cl_h, Ge_GW, Ge_d, H_GW, O_GW_new and Si, whose projectors are applied in real space on slabs. Of an element's two, the one with the d shell as valence is for its atoms in the bonds that the search named, those that leave, those bound to N, O or F before the step, and a gas's. Structures were converged on r²SCAN+rVV10's own forces, to 0.03 eV/Å unless a doubt says otherwise, by our optimiser, in which a learned potential only chooses the next point. Each energy is then a single point from a fresh start, with its total moment held at a whole number. Where a closed shell on a slab had orbitals that polarise easily, or a narrow gap, a start with opposed moments was tried too, and a triplet if that won, if the gap was narrow or, in r²SCAN+rVV10, if one atom had filled and empty levels close together. A molecule with a small gap was tried at other total moments. Other methods began from r²SCAN+rVV10's moments, and on a slab kept an open shell's total. The lowest state is given, and that search can miss a lower one. The values in HSE06-D3(BJ), rev-vdW-DF2 and RPBE are such single points on r²SCAN+rVV10's structures, and not those methods' own minima or saddles. RPBE has no dispersion term, so can put a state that dispersion binds, as it does a large adsorbed molecule, far too high. Short launches in RPBE start each run, seed its spins, and print the charges of r²SCAN+rVV10's orbitals, which they then hold still. Their energies and forces, of which VASP can warn, aren't used. HSE06's exact exchange is on VASP's coarser grid (PRECFOCK = Fast), which by an estimate puts about 1% of such cases off by 0.02 to 0.05 eV, or over 10% of a small value.", "search": "Paths were searched with the potential PET-MAD (PET-MAD-S 1.6, learned from r²SCAN without spin), with D3(BJ) added. From 2 choices of reacting atoms it relaxed 300 poses with the bonds half made, tried to climb from 20 of them to saddles, and drove the bonds from 30 other starts, and found 9 paths, repeats included. 4 of the lowest paths were then tried in DFT. A path, or another reaction altogether, may exist. Beside those counts, a second search from 34 new starts, with another learned potential, offered DFT two further paths.", "zero_point_terms": "They are harmonic, from the vibrations of 13 atoms at and around the reacting bonds, with all the others held. DFT's are from central differences of 0.03 Å, which soften the turning of an X–H, so that a free H₂'s or HF's reads up to about 200i cm⁻¹. "}, "known_errors": ["Where 17 saddles from the same search were set against experiments, mostly for small molecules on silicon and metals, r²SCAN+rVV10's energy from the gas was off by 0.38 eV on average (70% of their mean size), and too low in 16. Against seven measured activation energies of eliminations from silanes, halodisilanes and germanes in the gas, r²SCAN+rVV10 with zero-point terms was off by 0.18 eV on average (8%), and missed our mark on the changes between like reactions (0.28 eV off, or about 100% of their mean size). On those molecules ωB97M-V (7%) and CCSD(T) (5%) met our marks. The highest step of one atom's removal didn't predict the measured activation energies of eight whole etches of Si and SiO₂, and missed our mark. Three of those, all by halogens or their atoms, had a stage for which no path to a stable product was found, and the other five were off by 0.8 eV on average (about 80%). These checks, and any counts of repeated searches, are from calculations in our DFT code, another code. The quickest 26 of 28 steps that were searched afresh in both codes had the same sort of outcome, though in one a search found only a part of the path. Their r²SCAN+rVV10 barriers and other energies differed by a mean 0.018 eV (under 2%), and by at most 0.05 eV but for two reaction energies (0.13 and 0.28 eV), whose searches probably found different products. The other 2 weren't compared.", "In a random 44 steps with a whole barrier, a harder search from another seed moved that by a mean 0.04 eV (3%), and lowered no highest saddle by over 0.05 eV, but in two it found only a barrier 0.3 or 0.5 eV (5 or 48%) higher. Of eight with a partial or stray path, it lowered one by 1.05 eV (75% of those barriers' mean). Of 11 with no barrier, it gave a saddle in one. ", "Energies are electronic ones, extrapolated to no smearing, with no zero-point, thermal or entropy terms and no spin–orbit coupling. They hold for this slab and coverage, and the slab's size wasn't varied for this case."], "doubts": ["The alloy is one random arrangement, with each layer half Ge and every dimer Si–Ge, whereas Ge gathers at a real face."], "reacting_bonds": {"mechanism_searched": "The reacting Si atom gains Cl, and the Ge atom from which it parts gains H.", "where_the_product's_search_began": "directly", "bonds_to_form": ["Si53–Cl85", "Ge45–H86"], "bonds_to_break": ["Cl85–H86", "Si53–Ge45"]}, "outcome": "No path for this step was found, so the barrier is unknown. The search ended thus: “A fragment took another site first.” The product is the lowest that a separate search with the potential found, relaxed by DFT.", "values": [{"quantity": "barrier", "definition": "No path was found.", "eV": null}, {"quantity": "adsorption energy", "definition": "The energy of the adsorbed complex less that of the reactants apart. It's negative where the gas binds, before it reacts. Only places near the reacting sites were searched.", "eV": {"r²SCAN+rVV10": -0.5, "HSE06-D3(BJ)": -0.51, "rev-vdW-DF2": -0.49, "RPBE": -0.15}, "agreement": "The slab's 3 methods with dispersion agree on the sign, and span 0.02 eV, or 4% of r²SCAN+rVV10's value. RPBE, without dispersion, has the same sign as r²SCAN+rVV10.", "zero_point_term_to_add_eV": {"r²SCAN+rVV10": 0.06}}, {"quantity": "reaction energy", "definition": "The energy of the surface after the step less that of the reactants apart. It's negative where the step releases energy.", "eV": {"r²SCAN+rVV10": -0.48, "HSE06-D3(BJ)": -0.39, "rev-vdW-DF2": -0.43, "RPBE": 0.1}, "agreement": "The slab's 3 methods with dispersion agree on the sign, and span 0.09 eV, or 19% of r²SCAN+rVV10's value. RPBE, without dispersion, has the opposite sign to r²SCAN+rVV10.", "zero_point_term_to_add_eV": {"r²SCAN+rVV10": 0.08}}], "states": {"about": "All of these are r²SCAN+rVV10's, unless a key names another method. An atom's number is its place in the cell, and a bonded neighbour is any atom within about 1.3 times the sum of the covalent radii, which at a saddle can be a mere contact. Energies count from the surface before the step, with any arriving gas far away. Stiff vibrations are the harmonic ones above 1300 cm⁻¹, of the atoms around the reacting bonds alone. A slab's gap and edges are those of the whole thin slab at its k-points, surface states and underside included, so they aren't the material's own. Those points omit Γ, so they can overstate even the slab's gap, and serve only to compare states. Where a molecule has no bound empty level, its LUMO is a state of its box. The dipole is the whole cell's, and is positive where its positive end is on top. Bader's charges are left out where their basins were doubtful, and on a slab with covalent bonds between like atoms, where their signs can mislead. Hirshfeld's are on another scale, and are usually several times smaller. ", "in_order": [{"state": "the surface before the step", "is": "a minimum", "lengths_Å": {"Si53–Ge45": 2.39}, "stiff_vibrations_per_cm": [2058, 2065, 3805], "bonded_neighbours_Å": {"Ge45": "Si53 2.39, Si37 2.41, Si40 2.44, Ge52 2.45", "Si53": "O79 1.66, Ge46 2.38, Ge45 2.39, Ge50 2.46"}, "hirshfeld_charges_e": {"Ge45": -0.01, "Si53": 0.18}, "gap_eV": {"r²SCAN+rVV10": 1.49, "HSE06-D3(BJ)": 1.89}, "band_edges_from_the_vacuum_eV": {"r²SCAN+rVV10": {"highest_filled": -4.72, "lowest_empty": -3.23}, "HSE06-D3(BJ)": {"highest_filled": -4.99, "lowest_empty": -3.1}}, "dipole_e_Å": 0.22}, {"state": "the arriving gas", "is": "a molecule of HCl", "lengths_Å": {"Cl85–H86": 1.28}, "stiff_vibrations_per_cm": [2979], "bonded_neighbours_Å": {"Cl85": "H86 1.28", "H86": "Cl85 1.28"}, "hirshfeld_charges_e": {"Cl85": -0.11, "H86": 0.11}, "homo_lumo_gap_eV": {"r²SCAN+rVV10": 7.79, "HSE06-D3(BJ)": 8.3}}, {"state": "the adsorbed complex", "is": "a minimum off the path, the lowest that was found with the gas whole, which may lie at another site", "energy_eV": -0.5, "lengths_Å": {"Cl85–H86": 1.33, "H86–O73": 1.67, "Cl85–H80": 2.34}, "stiff_vibrations_per_cm": [2066, 2070, 2295, 3677], "bonded_neighbours_Å": {"O73": "H74 0.96, Si49 1.69", "H80": "O79 0.97", "Cl85": "H86 1.33", "H86": "Cl85 1.33"}, "hirshfeld_charges_e": {"O73": -0.24, "H80": 0.12, "Cl85": -0.1, "H86": 0.07}, "gap_eV": {"r²SCAN+rVV10": 1.47, "HSE06-D3(BJ)": 1.87}, "dipole_e_Å": 0.0}, {"state": "the surface after the step", "is": "a minimum", "energy_eV": -0.48, "lengths_Å": {"Si53–Cl85": 2.07, "Ge45–H86": 1.54, "Cl85–H86": 2.69, "Si53–Ge45": 3.8}, "stiff_vibrations_per_cm": [2056, 2057, 2082, 3606], "bonded_neighbours_Å": {"Ge45": "H86 1.54, Si37 2.38, Si40 2.40, Ge52 2.44", "Si53": "O79 1.64, Cl85 2.07, Ge50 2.43, Ge46 2.48", "Cl85": "Si53 2.07", "H86": "Ge45 1.54"}, "hirshfeld_charges_e": {"Ge45": 0.03, "Si53": 0.26, "Cl85": -0.1, "H86": -0.09}, "gap_eV": {"r²SCAN+rVV10": 1.6, "HSE06-D3(BJ)": 2.0}, "band_edges_from_the_vacuum_eV": {"r²SCAN+rVV10": {"highest_filled": -5.03, "lowest_empty": -3.43}, "HSE06-D3(BJ)": {"highest_filled": -5.31, "lowest_empty": -3.31}}, "dipole_e_Å": 0.02}]}, "structures": {"about": "Positions in Å of the reacting groups and the atoms that hold them, with the vacuum along +z. The minima and saddles are r²SCAN+rVV10's. The slab is periodic in its plane, so two bonded atoms may be printed a cell apart.", "the surface before the step": "Si37 8.29 5.54 12.38; Si40 11.11 2.76 12.58; Ge45 9.64 4.22 13.87; Ge46 12.36 6.98 13.94; Ge50 8.80 7.77 15.13; Ge52 7.77 3.33 15.17; Si53 10.54 6.02 15.15; O79 10.89 5.48 16.68", "the surface after the step": "Si37 8.29 5.55 12.35; Si40 11.11 2.71 12.50; Ge45 9.62 4.13 13.72; Ge46 12.32 7.03 14.14; Ge50 8.65 7.97 15.20; Ge52 7.82 3.34 15.16; Si53 10.70 6.96 16.01; O79 11.19 8.02 17.17; Cl85 10.60 5.22 17.13; H86 10.57 5.10 14.45"}, "run_times": ["search for the step's paths with the learned potential PET-MAD and D3(BJ), 2 runs (86 atoms): 3,940 to 4,450 s each on 16 vCPUs (AMD EPYC).", "starts for a second search with the learned potential PET-MAD and D3(BJ), 2 runs (86 atoms): 169 to 297 s each on 8 vCPUs (AMD EPYC, Intel Xeon).", "searches for saddles and their ends with a learned potential, and not DFT, 2 runs (86 atoms): 67 to 113 s each on one shared H100.", "single points on a second search's paths with the learned potential PET-MAD and D3(BJ), 2 runs (86 atoms): 45 to 93 s each on 4 vCPUs (AMD EPYC, Intel Xeon).", "r²SCAN+rVV10 relaxation in VASP, with the learned potential PET-MAD choosing the steps, 10 runs (84 to 86 atoms): 373 to 1,169 s each on 32 vCPUs (AMD EPYC, Intel Xeon).", "r²SCAN+rVV10 single point in VASP, after a rough start in RPBE, 10 runs (84 to 86 atoms): 294 to 370 s each on 32 vCPUs (AMD EPYC, Intel Xeon).", "r²SCAN+rVV10 relaxation of a molecule in VASP, with the learned potential PET-MAD choosing the steps (2 atoms): 57 s on 8 vCPUs (AMD EPYC).", "r²SCAN+rVV10 single point of a molecule in VASP, after a rough start in RPBE (2 atoms): 91 s on 8 vCPUs (AMD EPYC).", "r²SCAN+rVV10 search for saddles and their ends in VASP, with the learned potential PET-MAD choosing the steps, 2 runs (86 atoms): 13,609 to 25,614 s each on 32 vCPUs (AMD EPYC).", "search for the lowest product with the learned potential PET-MAD and D3(BJ) (86 atoms): 164 s on 16 vCPUs (AMD EPYC).", "rev-vdW-DF2 single point of a molecule in VASP, after a rough start in RPBE (2 atoms): 48 s on 8 vCPUs (AMD EPYC).", "RPBE single point of a molecule in VASP, after a rough start in RPBE (2 atoms): 26 s on 8 vCPUs (AMD EPYC).", "HSE06-D3(BJ) single point of a molecule in VASP, after a rough start in RPBE (2 atoms): 37 s on 8 vCPUs (AMD EPYC).", "rev-vdW-DF2 single point in VASP, after a rough start in RPBE, 4 runs (84 to 86 atoms): 244 to 284 s each on 16 vCPUs (AMD EPYC, Intel Xeon).", "RPBE single point in VASP, after a rough start in RPBE, 4 runs (84 to 86 atoms): 193 to 267 s each on 16 vCPUs (AMD EPYC, Intel Xeon).", "HSE06-D3(BJ) single point in VASP, after a rough start in RPBE, 4 runs (84 to 86 atoms): 802 to 1,575 s each on 32 vCPUs (AMD EPYC, Intel Xeon).", "r²SCAN+rVV10 force constants by finite differences in VASP, 4 runs (84 to 86 atoms): 6,408 to 10,344 s each on 32 vCPUs (AMD EPYC).", "r²SCAN+rVV10 force constants by finite differences in VASP (2 atoms): 359 s on 8 vCPUs (AMD EPYC)."]}